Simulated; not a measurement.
{"formula": "YZnInTe3", "space_group": "Pnma", "property": "large polarons", "method": {"name": "r²SCAN+rVV10, by Fröhlich's model and Feynman's solution of it, from the band masses, the Born charges and the vibrations at Γ, with the response to a field in r²SCAN", "program": "dft", "known_error": "In our tests on six simple semiconductors and halides, the electrons' coupling lay within 20% of the value that follows from measurements in five (listed by Devreese, arXiv:cond-mat/0004497) and was half of it in CuCl (whose measured phonon we took from memory), and holes, edges of d or f bands and compounds of Pb, Bi or Po weren't tested."}, "notes": ["Spin–orbit coupling is left out. Where an edge is made of the levels of In or Te, other than s levels, it can change that carrier's mass severalfold, and the other values change with the mass.", "Masses are in electron masses, at the polar phonons' energy from each band edge, and α is the Fröhlich coupling. The model leaves out short-range forces, which can trap a carrier whatever its α.", "Here k is in the reciprocal vectors of the cell that is given.", "The remaining notes are on the crystal's structure and ground state.", "Without spin–orbit coupling, a narrow gap in r²SCAN+rVV10 of a compound of Sb, Te, Hg or Tl can be too wide as well as too narrow."], "caution": "Some of these results are doubtful; see the notes after them.", "structure": {"cell": {"a": 11.464, "b": 4.308, "c": 14.998}, "sites": [["Y", "4c", 0.0162, 0.25, 0.2458], ["Zn", "4c", 0.2376, 0.25, 0.7157], ["In", "4c", 0.2739, 0.25, 0.0056], ["Te", "4c", 0.0469, 0.25, 0.6156], ["Te", "4c", 0.264, 0.25, 0.3264], ["Te", "4c", 0.4202, 0.25, 0.6086]], "relaxed_in": "r²SCAN+rVV10", "starting_structure": "a calculated one from the Open Quantum Materials Database"}, "values": {"electron_frohlich_coupling": null, "electron_polaron_binding_meV": null, "electron_polaron_mass_m_e": null, "hole_frohlich_coupling": null, "hole_polaron_binding_meV": null, "hole_polaron_mass_m_e": null, "mean_longitudinal_polar_phonon_meV": null}, "ground_state": {"method": "r²SCAN+rVV10", "program": "dft", "energy_above_hull_meV_per_atom": 36, "magnetic_order": "none"}, "notes_on_the_results": {"notes": ["A polar vibration is so soft that the coupling depends on small errors in the forces. The lowest polar one lies at 28 cm⁻¹, and its kinetic energy is 45% In, 36% Te and 16% Y. Adding (2.5 meV)² to the square of each vibration's energy changes the coupling by more than our limit of 8%.", "ε∞ is 10.19 and ε₀ is 27.9, and 1/ε∞ − 1/ε₀, as a mean over directions, is 0.0615. The longitudinal polar modes that screen most lie between 6 and 25 meV. One mean stands for them only roughly. Of all this, only ε∞ counts as a value.", "Electrons, at the zone-boundary point k = (0, 0.5, 0.5): the conductivity mass is 0.45, and α uses ⟨√m⟩² = 0.56, over 2 bands. Summed over the polar modes, α is 1.53, and with a mean phonon of 13 meV the length √(ħ/2mω) is 22.5 Å. The polaron is bound by 20.9 meV, and its mass is 0.61. The bands' mixing, which is left out, would make the polaron heavier. By direction and band, the masses run from about 0.22 to 2.5 or more, so one mass stands for them only roughly. Another valley at Γ, 0.06 eV further from the gap, is left out. None of these numbers for the electrons counts as a value, since they rest on that soft vibration.", "Holes, at a point near k = (0, 0, 0.39): the conductivity mass is 0.49, and α uses ⟨√m⟩² = 0.49. Summed over the polar modes, α is 1.44, and with a mean phonon of 13 meV the length √(ħ/2mω) is 24.0 Å. The polaron is bound by 19.7 meV, and its mass is 0.65. None of these numbers for the holes counts as a value, since they rest on that soft vibration.", "The lowest vibration at Γ, at 15 cm⁻¹, is too near zero to tell whether the crystal would distort.", "With so narrow a calculated gap, ε∞ and a light band's mass can be far off, and the polarons' values with them."]}, "run_times": {"this_property": ["r²SCAN+rVV10 finite-difference Γ-point phonons with their ground state, 2 runs (24 atoms): 9.4 min (40 k-points) and 25 min (144 k-points) on 16 vCPUs (Intel Xeon).", "r²SCAN DFPT permittivity and Born charges with their ground state (24 atoms, 40 k-points, 120-point k-mesh for the density and further k-points of its own for the field's response): 6.5 min on 16 vCPUs (Intel Xeon).", "r²SCAN+rVV10 single point with band energies, 2 runs (24 atoms, 12 k-points): 48 s (bands at 56 k-points) and 87 s (bands at 106 k-points) on 16 vCPUs (Intel Xeon).", "r²SCAN+rVV10 single point with band energies, 3 runs (24 atoms, 12 k-points): from 9 s (bands at 1 k-point) to 11 s (bands at 4 k-points) on 4 vCPUs (AMD EPYC), summing to 31 s.", "Together these used 11 vCPU-hours."]}}